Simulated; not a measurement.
{"formula": "YAg4Zn", "space_group": "C2/m", "property": "Bader charges", "method": {"name": "r²SCAN, with Bader's analysis of the density", "program": "our DFT code", "known_error": "In our tests on over 100 crystals, our DFT code's and VASP's mean charges of an element differed by 0.01 e in the median, and by about 0.3 e at most, in perchlorates, where our DFT code's match a calculation with all the electrons."}, "notes": ["Sites are numbered by element in the order of the structure's list, and are given only where an element's atoms differ by 0.05 e or more.", "A Bader charge is not an oxidation state: in a salt it's usually smaller, and in an alloy it also counts how the atoms share the space.", "Our own script averages the atoms' charges, and gives any maximum of the density on a bond between two like atoms of a non-metal or metalloid to those atoms.", "Electrons between the atoms, as in an electride, count as an atom's unless the density has a maximum there."], "values": {"mean_charges_e": {"Y": 1.73, "Ag": -0.47, "Zn": 0.14}, "charges_of_unlike_sites_e": {"Ag1": -0.44, "Ag2": -0.52, "Ag3": -0.45}, "mean_basin_volumes_Å3": {"Y": 16.1, "Ag": 21.1, "Zn": 13.8}}, "structure": {"cell": {"a": 13.155, "b": 6.932, "c": 5.295, "beta": 108.63}, "sites": [["Y", "4i", 0.2135, 0, 0.1523], ["Ag", "4g", 0, 0.1978, 0], ["Ag", "4i", 0.3257, 0, 0.7443], ["Ag", "8j", 0.1158, 0.197, 0.5759], ["Zn", "4i", 0.4644, 0, 0.2495]], "relaxed_in": "r²SCAN", "starting_structure": "a calculated one from the Alexandria database"}, "ground_state": {"method": "r²SCAN", "program": "our DFT code", "energy_above_hull_meV_per_atom": 84, "magnetic_order": "none"}, "run_times": {"this_property": ["Our DFT code, r²SCAN single point with Bader charges (12 atoms, 384 k-points): 18 s on 16 vCPUs (AMD EPYC)."]}}